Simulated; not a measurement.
{"formula": "RbCaVF6", "space_group": "Imma", "property": "band gap", "method": {"name": "HSE06, without phonons or spin–orbit coupling", "program": "dft", "known_error": "In our tests on 44 magnetic insulators of 3d metals, HSE06 missed the measured gap, mostly an edge of absorption, by 0.7 eV on average, and was usually too wide."}, "notes": ["Excitations within a partly filled d shell can absorb light far below this gap.", "Coordinates of k are in the reciprocal axes of the conventional cell.", "The remaining notes are on the crystal's structure and ground state.", "r²SCAN+U can choose the wrong magnetic order, or give one to a crystal that really has none."], "caution": "The crystal's structure or ground state is in some doubt; see the notes after the results.", "structure": {"cell": {"a": 7.408, "b": 7.526, "c": 10.106}, "sites": [["Rb", "4e", 0, 0.25, 0.5997], ["Ca", "4a", 0, 0, 0], ["V", "4c", 0.25, 0.25, 0.25], ["F", "4e", 0, 0.25, 0.1785], ["F", "4e", 0, 0.25, 0.8873], ["F", "16j", 0.2216, 0.0705, 0.3815]], "relaxed_in": "r²SCAN+U (U = 1 eV on V)", "starting_structure": "a calculated one from the Alexandria database"}, "values": {"band_gap_eV": 3.63, "gap_type": "direct", "valence_top_at": "zone-boundary point k = (0, 0, 1)", "conduction_bottom_at": "zone-boundary point k = (0, 0, 1)", "least_direct_gap_eV": 3.63, "sizes_of_the_largest_moments_within_atomic_spheres_μB": {"V": 1.52}}, "ground_state": {"method": "r²SCAN+U", "program": "dft", "energy_above_hull_meV_per_atom": 31, "band_gap_eV": 1.87, "magnetic_order": "ferromagnetic", "kind_of_order_is_decided_in_this_method": false}, "notes_on_the_results": {"notes": ["Both edges belong to the majority spin.", "The remaining notes are on the crystal's structure and ground state.", "The magnetic order is undecided, since the lowest states are too close to rank with confidence.", "The gap depends on the order: in r²SCAN+U and on the same k-points, another state, with opposed spins and no net moment, has a gap that is 0.06 eV wider."]}, "run_times": {"this_property": ["HSE06 single point with band energies (18 atoms, 3×3×3 k-mesh, bands at 5 k-points, spin-polarised): 58 s on 16 vCPUs (Intel Xeon)."]}}